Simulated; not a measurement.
{"formula": "CaMg", "space_group": "Pm-3m", "property": "optical response and colour of a metal", "method": {"name": "r²SCAN", "program": "dft", "known_error": "In our tests on 21 metals, its reflectance near 633 nm missed the measured one by 4 percentage points in the median, but by 19 to 28 in copper, TiN and AuAl₂, and in an earlier test by 38 in VN."}, "notes": ["The spectrum is that of independent particles, without local fields or spin–orbit coupling. The free electrons' damping isn't calculated, but taken as 0.1 eV. The transitions between bands are smeared by 0.1 eV, and their lifetimes, which would smooth peaks and dips, are left out.", "A reflectance is a flat surface's at normal incidence, and the colour is that of its mirror reflection in daylight. They and ε are means over polarisations. The film is free-standing and has that mean ε, and the sunlight is AM1.5G. The sphere is far smaller than the wavelength, and a value for a range is a mean over photon energy. The dip is the lowest clear local minimum from 390 to 750 nm, and its place is only rough.", "The lowest plasmon is taken as the first energy at which ε₁ rises through zero with an ε₂ under 2, or under 5 if that zero is sharp. The strongest peak of energy loss can lie far higher. Over 8 eV ε₁ often grazes zero, so the plasmon can be many eV wide, and another zero could have counted. Its energy hasn't been tested against measurement."], "structure": {"cell": {"a": 3.972}, "sites": [["Ca", "1a", 0, 0, 0], ["Mg", "1b", 0.5, 0.5, 0.5]], "relaxed_in": "r²SCAN", "starting_structure": "a calculated one from the Materials Project"}, "values": {"unscreened_plasma_energy_of_free_electrons_eV": 5.99, "lowest_plasmon_eV": 9.74, "interband_onset_eV": null, "reflectance_percent": {"450 nm": 59, "550 nm": 58, "633 nm": 59, "650 nm": 60}, "permittivity_at_633_nm": {"ε1": -6.3, "ε2": 9.0}, "dip_in_reflectance": {"wavelength_nm": 410, "reflectance_percent": 55}, "interband_ε2": {"0.5 eV": 4.2, "0.75 eV": 2.1, "1 eV": 9.1, "1.25 eV": 11, "1.5 eV": 8.1, "2 eV": 8.6, "3 eV": 5.5, "5 eV": 1.8}, "plasmonic_quality_−ε1/ε2_at_633_nm": 0.69, "colour_CIELAB": {"L*": 81, "a*": 0, "b*": 0, "C*": 0}, "sunlight_absorbed_by_an_opaque_piece_percent": 30, "daylight_through_a_10_nm_film_percent": 42, "absorption_of_a_small_sphere_in_water_um2_per_um3": {"400 to 700 nm": 34, "700 to 1350 nm": 7.5}, "mean_interband_ε2_from_800_to_2500_nm": 7.1}, "ground_state": {"method": "r²SCAN", "program": "dft", "energy_above_hull_meV_per_atom": 18, "magnetic_order": "none"}, "notes_on_the_results": {"notes": ["With the transitions between bands, the lowest plasmon lies at 9.74 eV, where the mean ε₁ rises through zero and ε₂, with the free electrons' part, is 0.13.", "Up to 8 eV, the mean ε₂ of the transitions between bands has local peaks of 13 at 1.2 eV and 3.0 at 5.5 eV. It is already over 1 at 0.3 eV, the lowest energy that is looked at, so no onset is given. A clear window, in which it stays under 1 just above the plasmon, is looked for only where the plasmon lies under 5 eV.", "Between 0.5 and 5 eV, a small sphere of it in water absorbs with its most prominent peak at 4.11 eV, where its cross-section for each volume is 201 μm² per μm³ and ε is −2.9 + 2.0i. The sphere's plasmon needs ε₁ near −3.5 and a small ε₂."]}, "run_times": {"this_property": ["r²SCAN single point with independent-particle optics (2 atoms, 11×11×11 k-mesh, 34 bands, k·p interpolation between the k-points): 14 s on 4 vCPUs (AMD EPYC)."]}}